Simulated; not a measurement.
{"formula": "Ca2Ni3AlSi4", "space_group": "P-4m2", "property": "optical response and colour of a metal", "method": {"name": "r²SCAN", "program": "dft", "known_error": "In our tests on 21 metals, its reflectance near 633 nm missed the measured one by 4 percentage points in the median, but by 19 to 28 in copper, TiN and AuAl₂, and in an earlier test by 38 in VN."}, "notes": ["The spectrum is that of independent particles, without local fields or spin–orbit coupling. The free electrons' damping isn't calculated, but taken as 0.1 eV. The transitions between bands are smeared by 0.1 eV, and their lifetimes, which would smooth peaks and dips, are left out.", "A reflectance is a flat surface's at normal incidence, and the colour is that of its mirror reflection in daylight. They and ε are means over polarisations. The film is free-standing and has that mean ε, and the sunlight is AM1.5G. The sphere is far smaller than the wavelength, and a value for a range is a mean over photon energy. The dip is the lowest clear local minimum from 390 to 750 nm, and its place is only rough.", "The lowest plasmon is taken as the first energy at which ε₁ rises through zero with an ε₂ under 2, or under 5 if that zero is sharp. The strongest peak of energy loss can lie far higher. Over 8 eV ε₁ often grazes zero, so the plasmon can be many eV wide, and another zero could have counted. Its energy hasn't been tested against measurement."], "structure": {"cell": {"a": 3.949, "c": 9.992}, "sites": [["Ca", "2g", 0, 0.5, 0.2593], ["Ni", "1a", 0, 0, 0], ["Ni", "2g", 0, 0.5, 0.6203], ["Al", "1b", 0.5, 0.5, 0], ["Si", "1c", 0.5, 0.5, 0.5], ["Si", "1d", 0, 0, 0.5], ["Si", "2g", 0, 0.5, 0.852]], "relaxed_in": "r²SCAN", "starting_structure": "a calculated one from the Alexandria database"}, "values": {"unscreened_plasma_energy_of_free_electrons_eV": 4.97, "least_unscreened_plasma_energy_over_polarisations_eV": 3.74, "polarisation_of_plasmon_and_onset": "across c", "lowest_plasmon_eV": 16.4, "interband_onset_eV": null, "reflectance_percent": {"450 nm": 38, "550 nm": 43, "633 nm": 50, "650 nm": 52}, "permittivity_at_633_nm": {"ε1": -3.1, "ε2": 10}, "dip_in_reflectance": {"wavelength_nm": 480, "reflectance_percent": 35}, "interband_ε2": {"0.5 eV": 68, "0.75 eV": 34, "1 eV": 24, "1.25 eV": 19, "1.5 eV": 14, "2 eV": 9.9, "3 eV": 11, "5 eV": 7.2}, "plasmonic_quality_−ε1/ε2_at_633_nm": 0.29, "colour_CIELAB": {"L*": 72, "a*": 5, "b*": 7, "C*": 9}, "sunlight_absorbed_by_an_opaque_piece_percent": 42, "daylight_through_a_10_nm_film_percent": 42, "width_of_hyperbolic_range_eV": 0.0, "absorption_of_a_small_sphere_in_water_um2_per_um3": {"400 to 700 nm": 21, "700 to 1350 nm": 7.3}, "mean_interband_ε2_from_800_to_2500_nm": 29}, "ground_state": {"method": "r²SCAN", "program": "dft", "energy_above_hull_meV_per_atom": 26, "magnetic_order": "none"}, "notes_on_the_results": {"notes": ["The free electrons' plasma energy is 4.97 eV (5.5 across c and 3.7 along c). The plasmon is given for light polarised across c, where the crystal conducts best. That polarisation's ε₁ first rises through zero at 2.24 eV, but with an ε₂ of 9.9 that is too damped to count as a plasmon. The lowest zero that is sharp, or has little loss, is the plasmon at 16.40 eV.", "Up to 8 eV, the mean ε₂ of the transitions between bands has a local peak of 12 at 3.3 eV. For light polarised across c, the ε₂ of the transitions between bands is already over 1 at 0.3 eV, the lowest energy that is looked at, so no onset is given. A clear window, in which it stays under 1 just above the plasmon, is looked for only where the plasmon lies under 5 eV.", "At 633 nm, depending on the polarisation, it reflects 48% across c and 55% along c, a contrast of 7 points.", "Between 0.5 and 5 eV, a small sphere of it in water absorbs with its most prominent peak at 2.36 eV, where its cross-section for each volume is 25 μm² per μm³ and ε is −0.88 + 7.5i for the polarisation that absorbs most. By 5 eV that cross-section has risen further, to 65. The sphere's plasmon needs ε₁ near −3.5 and a small ε₂.", "From 3.77 eV to 4.31 eV, ε₁ is negative for one polarisation and positive for another, and that is the widest of several such stretches. But to count as hyperbolic it has to be larger in size than ε₂ in both, and no such range is 0.05 eV wide. Within that stretch it comes nearest at 3.90 eV, where ε is 0.56 + 11i across c and −0.59 + 11i along c."]}, "run_times": {"this_property": ["r²SCAN single point with independent-particle optics (10 atoms, 384 k-points, 192-point k-mesh for the optics, 122 bands, k·p interpolation between the k-points): 72 s on 4 vCPUs (AMD EPYC)."]}}